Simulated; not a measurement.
{"formula": "Gd2O2Se", "space_group": "P-3m1", "property": "lattice thermal conductivity", "of": {"temperature_K": 300}, "method": {"name": "the phonons' Boltzmann equation with three-phonon, four-phonon and isotope scattering but none by spins, and wave-like tunnelling between branches, on forces from r²SCAN", "program": "The DFT code, phono3py 4.13 and FourPhonon 1.3, with our own scripts for the force constants", "known_error": "In our test of r²SCAN near 300 K on 44 crystals that are bonded in three dimensions, it lay typically 13% above single crystals' measured values and 50% above polycrystals', and one in ten was off by a factor of 2. None of those was a metal or a magnet, or held hydrogen."}, "notes": ["The conductivity is a mean over directions, for the perfect lattice as it is at 0 K, whether or not that survives to this temperature.", "The force constants were fitted to the forces in 68 randomly displaced supercells, with Born charges found by perturbation theory with PBEsol, on the crystal as relaxed in that.", "The strongest bonds set the cubic forces' share, which says little of a loosely held atom.", "The carriers' medians are weighted by the heat that each mode carries, and that of the free path needn't be the product of the other two. These medians follow whichever modes still carry the heat, so more scattering can raise them.", "Branches are counted from the lowest at each wavevector.", "The phonons' mesh has 2,601 wavevectors, and a listed mode's share of the heat is that of all its equivalent wavevectors together. The modes nearest Γ also stand for the longer waves that the mesh misses, so their shares, and those of the lowest frequencies, depend on the mesh.", "Tunnelling between branches is in the conductivity, and is left out of the shares of the heat and of the medians.", "The grains' walls are taken to scatter every phonon. The values by axis within one grain include tunnelling.", "The crystal is taken as perfectly ordered, and any mixing of its elements on one kind of site, as in a solid solution, would usually lower the conductivity, and greatly if their masses differ widely.", "The heat capacity and the diffusivity too are the vibrations' alone.", "Wavevectors q are in the reciprocal axes of the conventional cell.", "The remaining notes are on the crystal's structure and ground state.", "The gap in r²SCAN is typically 20 to 30% too narrow, by our tests.", "r²SCAN can choose the wrong magnetic order, or give one to a crystal that really has none."], "caution": "The crystal's structure or ground state is in some doubt; see the notes after the results.", "values": {"conductivity_W_per_m_K": 13, "conductivity_by_axis_W_per_m_K": {"a": 15, "b": 15, "c": 9.7}, "isotopically_pure_conductivity_W_per_m_K": 14, "conductivity_in_100_nm_grains_W_per_m_K": 8.1, "conductivity_by_axis_within_one_100_nm_grain_W_per_m_K": {"a": 9.4, "b": 9.4, "c": 5.6}, "frequency_below_which_heat_is_carried_in_100_nm_grains_cm-1": {"50%": 89, "90%": 145}, "percent_of_heat_by_the_lowest_three_branches_in_100_nm_grains": 73, "lattice_thermal_diffusivity_mm2_per_s": 6.4, "isochoric_heat_capacity_MJ_per_m3_K": 2.01, "heat_carriers": {"median_free_path_nm": 44, "median_speed_km_per_s": 2.3, "median_lifetime_ps": 20, "percent_of_heat_capacity_that_carries_half_the_heat": 3.4}, "frequency_below_which_heat_is_carried_cm-1": {"50%": 77, "90%": 129}, "percent_of_heat_by_frequency_cm-1": {"0 to 20": 2, "20 to 40": 19, "40 to 60": 16, "60 to 80": 16, "80 to 100": 22, "100 to 120": 12, "120 to 140": 6, "140 to 160": 4, "over 160": 4}, "percent_of_heat_by_branch": {"1": 29, "2": 25, "3": 26, "4": 8, "5": 4, "6": 2, "7 to 15": 5}, "modes_that_carry_the_most_heat": [{"branch": 3, "at": "q = (1/17, 0, 0)", "equivalent_wavevectors": 6, "frequency_cm-1": 29, "speed_km_per_s": 4.8, "lifetime_ps": 110, "percent_of_heat": 3.8}, {"branch": 3, "at": "q = (1/17, 0, 1/9)", "equivalent_wavevectors": 6, "frequency_cm-1": 40, "speed_km_per_s": 4.9, "lifetime_ps": 52, "percent_of_heat": 1.6}, {"branch": 2, "at": "q = (0, 1/17, 1/9)", "equivalent_wavevectors": 6, "frequency_cm-1": 22, "speed_km_per_s": 2.7, "lifetime_ps": 140, "percent_of_heat": 1.3}, {"branch": 3, "at": "q = (0, 0, 1/9)", "equivalent_wavevectors": 2, "frequency_cm-1": 26, "speed_km_per_s": 4.9, "lifetime_ps": 110, "percent_of_heat": 1.3}, {"branch": 1, "at": "q = (1/17, 0, 0)", "equivalent_wavevectors": 6, "frequency_cm-1": 15, "speed_km_per_s": 2.6, "lifetime_ps": 120, "percent_of_heat": 1.2}, {"branch": 1, "at": "q = (0, 1/17, 1/9)", "equivalent_wavevectors": 6, "frequency_cm-1": 21, "speed_km_per_s": 2.7, "lifetime_ps": 130, "percent_of_heat": 1.2}, {"branch": 3, "at": "q = (1/17, 1/17, 1/9)", "equivalent_wavevectors": 12, "frequency_cm-1": 56, "speed_km_per_s": 4.6, "lifetime_ps": 24, "percent_of_heat": 1.1}, {"branch": 3, "at": "q = (1/17, 1/17, 0)", "equivalent_wavevectors": 6, "frequency_cm-1": 49, "speed_km_per_s": 4.7, "lifetime_ps": 42, "percent_of_heat": 1.1}], "heat_capacity_weighted_anharmonic_linewidth_percent_of_frequency": 1.2, "cubic_forces_at_classical_thermal_displacements_percent_of_harmonic": 15, "four_phonon_percent_of_heat_carrying_phonons_scattering": 5, "tunnelling_percent_of_conductivity": 1}, "structure": {"cell": {"a": 3.891, "c": 6.878}, "sites": [["Gd", "2d", "1/3", "2/3", 0.2898], ["O", "2d", "1/3", "2/3", 0.6251], ["Se", "1a", 0, 0, 0]], "relaxed_in": "r²SCAN", "starting_structure": "a measured one from the Crystallography Open Database"}, "ground_state": {"method": "r²SCAN", "program": "dft", "energy_above_hull_meV_per_atom": 0, "magnetic_order": "antiferromagnetic"}, "notes_on_the_results": {"notes": ["The forces are those of the antiferromagnetic state that was calculated, at 0 K. Its spins then have less symmetry than the crystal, so the fit averages the force constants over their domains, and misses the harmonic forces by 1.0%. Heat that the spins carry is left out, and so is their scattering of phonons. That scattering would lower the lattice's part, above all where the spins are disordered. In our test at 300 K, MnF₂, MnO and MnTe, and NiO and Fe₂O₃ with a U, came out at 0.7 to 1.4 times their measured conductivities, but Cr₂O₃ at 3.4 times.", "The conductivity would be 7% higher without four-phonon scattering, and 2% lower in the relaxation-time approximation.", "Our own correction for the longest sound waves, which phono3py's mesh samples poorly, gives 6% of the conductivity.", "By the fitted force constants, the lowest optical mode at Γ is 103 cm⁻¹, moving the atoms mostly perpendicular to c, with 98% of its kinetic energy on Gd; and the lowest mode of the waves that double the cell, at A, is 60 cm⁻¹, moving the atoms mostly perpendicular to c, with 93% of its kinetic energy on Gd. A mode can be low because its atoms are heavy, so these shares needn't show which atom is held most loosely.", "A separate calculation of its harmonic spectrum, by frozen waves, found no imaginary mode at its own wavevectors.", "The remaining notes are on the crystal's structure and ground state.", "Learned potentials relaxed some other structures of this formula and put them higher, and DFT didn't calculate them, so one may still be lower."]}, "run_times": {"this_property": ["Drawing of randomly displaced supercells: 1 s on 4 vCPUs (AMD EPYC).", "r²SCAN single point, 50 runs (spin-polarised): from 19 s (50 atoms, 4 k-points) to 40 s (50 atoms, 2×2×2 k-mesh) on 16 vCPUs (AMD EPYC), summing to 22 min.", "r²SCAN single point, 22 runs (spin-polarised): from 34 s (30 atoms, 2×2×2 k-mesh) to 52 s (40 atoms, 4 k-points) on 4 vCPUs (AMD EPYC), summing to 16 min.", "PBEsol single point, 2 runs (10 atoms, spin-polarised): 9 s (48 k-points) and 24 s (240 k-points) on 4 vCPUs (AMD EPYC).", "PBEsol relaxation (10 atoms, 48 k-points, spin-polarised, 6 steps): 17 s on 4 vCPUs (AMD EPYC).", "PBEsol single point with band energies (10 atoms, 240 k-points, bands at 104 k-points, spin-polarised): 13 s on 16 vCPUs (AMD EPYC).", "PBEsol single point with band energies (10 atoms, 240 k-points, bands at 10 k-points, spin-polarised): 21 s on 4 vCPUs (AMD EPYC).", "PBEsol DFPT permittivity and Born charges with their ground state (10 atoms, 80 k-points, further k-points of its own for the field's response, spin-polarised): 28 s on 16 vCPUs (AMD EPYC).", "phono3py and FourPhonon, phonon Boltzmann transport with three-phonon scattering and randomly sampled four-phonon processes, after a fit of force constants to given forces (5 atoms, 2,601 three-phonon q-points): 2.9 min on 16 vCPUs (AMD EPYC).", "Together these used 7.9 vCPU-hours."]}}